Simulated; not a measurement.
{"formula": "Sr2NiAg", "space_group": "Amm2", "property": "optical response and colour of a metal", "method": {"name": "r²SCAN", "program": "dft", "known_error": "In our tests on 21 metals, its reflectance near 633 nm missed the measured one by 4 percentage points in the median, but by 19 to 28 in copper, TiN and AuAl₂, and in an earlier test by 38 in VN."}, "notes": ["The spectrum is that of independent particles, without local fields or spin–orbit coupling. The free electrons' damping isn't calculated, but taken as 0.1 eV. The transitions between bands are smeared by 0.1 eV, and their lifetimes, which would smooth peaks and dips, are left out.", "A reflectance is a flat surface's at normal incidence, and the colour is that of its mirror reflection in daylight. They and ε are means over polarisations. The film is free-standing and has that mean ε, and the sunlight is AM1.5G. The sphere is far smaller than the wavelength, and a value for a range is a mean over photon energy. The dip is the lowest clear local minimum from 390 to 750 nm, and its place is only rough.", "r²SCAN puts the filled d bands of Ag too high, so any transitions from them begin too low, in a true metal by some tenths of an eV.", "The lowest plasmon is taken as the first energy at which ε₁ rises through zero with an ε₂ under 2, or under 5 if that zero is sharp. The strongest peak of energy loss can lie far higher."], "values": {"unscreened_plasma_energy_of_free_electrons_eV": 3.57, "least_unscreened_plasma_energy_over_polarisations_eV": 2.74, "polarisation_of_plasmon_and_onset": "along a", "lowest_plasmon_eV": 5.06, "interband_onset_eV": null, "reflectance_percent": {"450 nm": 54, "550 nm": 55, "633 nm": 54, "650 nm": 55}, "permittivity_at_633_nm": {"ε1": -4.2, "ε2": 14}, "dip_in_reflectance": {"wavelength_nm": 600, "reflectance_percent": 52}, "interband_ε2": {"0.5 eV": 24, "0.75 eV": 28, "1 eV": 19, "1.25 eV": 19, "1.5 eV": 17, "2 eV": 13, "3 eV": 7.2, "5 eV": 1.5}, "plasmonic_quality_−ε1/ε2_at_633_nm": 0.31, "colour_CIELAB": {"L*": 79, "a*": -2, "b*": 0, "C*": 2}, "sunlight_absorbed_by_an_opaque_piece_percent": 44, "daylight_through_a_10_nm_film_percent": 34, "width_of_hyperbolic_range_eV": 0.0, "absorption_of_a_small_sphere_in_water_um2_per_um3": {"400 to 700 nm": 25, "700 to 1350 nm": 7.8}, "mean_interband_ε2_from_800_to_2500_nm": 22}, "structure": {"cell": {"a": 4.478, "b": 4.423, "c": 11.524}, "sites": [["Sr", "2a", 0, 0, 0], ["Sr", "2b", 0.5, 0, 0.2807], ["Ni", "2a", 0, 0, 0.6981], ["Ag", "2b", 0.5, 0, 0.5814]], "relaxed_in": "r²SCAN", "starting_structure": "a calculated one from the Alexandria database"}, "ground_state": {"method": "r²SCAN", "program": "dft", "energy_above_hull_meV_per_atom": 110, "magnetic_order": "none"}, "notes_on_the_results": {"notes": ["The free electrons' plasma energy is 3.57 eV (4.4 along a, 3.4 along b and 2.7 along c). The plasmon is given for light polarised along a, where the crystal conducts best. With the transitions between bands, the lowest plasmon lies at 5.06 eV, where that polarisation's ε₁ rises through zero and ε₂, with the free electrons' part, is 1.2. By axis, the lowest plasmons are: 5.06 eV along a, none under 8 eV (a zero at 1.65 eV is too damped) along b and 5.29 eV (a zero at 0.47 eV is too damped) along c.", "Up to 8 eV, the mean ε₂ of the transitions between bands has local peaks of 30 at 0.7 eV and 2.6 at 6.7 eV. For light polarised along a, the ε₂ of the transitions between bands is already over 1 at 0.3 eV, the lowest energy that is looked at, so no onset is given. A clear window, in which it stays under 1 just above the plasmon, is looked for only where the plasmon lies under 5 eV.", "At 633 nm, by axis, ε is −10 + 15i along a, −0.99 + 12i along b and −1.4 + 14i along c. Depending on the polarisation, it reflects 65% along a, 47% along b and 50% along c, a contrast of 19 points by the unrounded values.", "Between 0.5 and 5 eV, a small sphere of it in water absorbs with its most prominent peak at 3.73 eV, where its cross-section for each volume is 132 μm² per μm³ and ε is −3.4 + 1.9i for the polarisation that absorbs most. The sphere's plasmon needs ε₁ near −3.5 and a small ε₂.", "From 7.09 eV to 8 eV, the highest that is looked at, ε₁ is negative for one polarisation and positive for another, and that is the widest of several such stretches. But to count as hyperbolic it has to be larger in size than ε₂ in both, and no such range is 0.05 eV wide. Within that stretch it comes nearest at 7.55 eV, where ε is 0.19 + 1.4i along a, −0.22 + 1.6i along b and 0.17 + 1.4i along c."]}, "run_times": {"this_property": ["r²SCAN single point with independent-particle optics (4 atoms, 560 k-points, 140-point k-mesh for the optics, 77 bands, k·p interpolation between the k-points): 78 s on 4 vCPUs (Intel Xeon)."]}}